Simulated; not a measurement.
{"formula": "PaTcO5", "space_group": "C2/c", "property": "relaxed structure and formation energy", "method": {"name": "r²SCAN", "program": "dft", "known_error": "On compounds of Pa to Cm in our tests, with or without rVV10, it missed over 50 measured formation enthalpies by 0.07 to 0.08 eV per atom and 147 volumes by 2.2% on average. Its competing phases and elements may have used any of our builds. Put on one zero, their energies agreed within 0.13 meV per atom in nine of ten, but about one magnetic run in fifty ended in another state."}, "notes": ["The values with spin–orbit coupling rest on a further run, with no atom moved and the spins started along c. All the others leave it out. With Pa to Cm we haven't tested the coupling's effect on the formation energy against measurement, and it can differ much between functionals and between programs.", "The hull is built from a list of measured and predicted phases of these elements, in the same method. Most of those were relaxed by a learned potential and then loosely by DFT, which in a few left the potential's cell as it was.", "In our tests the cohesive energies of 22 transition metals missed by 0.4 eV per atom on average, and a compound carries its elements' errors in proportion.", "In our tests the cohesive energies of Th to Cm missed by up to 1 eV per atom.", "The density takes Tc's mass number as 98.", "The states at the Fermi level are averaged over about 0.1 eV.", "A label such as O1 counts that element's sites, in the structure's order.", "The formation energy is relative to tetragonal Pa, hcp Tc and O₂ molecules.", "Our list of phases has no other structure of this formula, so none was compared.", "Few compounds of Pa have been made, so a missing competing phase is likelier than usual.", "Without a U, r²SCAN can turn an insulating oxide or halide with moments into a metal.", "r²SCAN can give a metal moments that are too large, or that the real one lacks, and can choose the wrong order."], "structure": {"cell": {"a": 8.758, "b": 6.445, "c": 7.49, "beta": 115.13}, "sites": [["Pa", "4e", 0, 0.4561, 0.25], ["Tc", "4a", 0, 0, 0], ["O", "4e", 0, 0.0831, 0.25], ["O", "8f", 0.0123, 0.2995, 0.9676], ["O", "8f", 0.2407, 0.023, 0.6239]], "relaxed_in": "r²SCAN", "before_relaxation": {"source": "a calculated one from the Alexandria database", "space_group": "C2/c", "cell": {"a": 8.834, "b": 6.494, "c": 7.552, "beta": 115.11}, "sites": [["Pa", "4e", 0, 0.4564, 0.25], ["Tc", "4a", 0, 0, 0], ["O", "4e", 0, 0.0803, 0.25], ["O", "8f", 0.0117, 0.3007, 0.967], ["O", "8f", 0.2424, 0.0231, 0.6242]]}}, "values": {"formation_energy_eV_per_atom": -2.655, "energy_above_hull_meV_per_atom": 46, "cohesive_energy_eV_per_atom": 6.49, "band_gap_eV": 0.0, "states_at_fermi_level_per_eV_per_atom": 0.29, "unenhanced_sommerfeld_coefficient_mJ_per_K2_per_mol_of_atoms": 0.69, "density_g_per_cm3": 7.1, "volume_Å3_per_atom": 13.67, "magnetic_order": "ferromagnetic", "kind_of_order_is_decided_in_this_method": true, "net_moment_μB_per_formula_unit": 2.0, "formation_energy_with_spin_orbit_eV_per_atom": -2.67, "band_gap_with_spin_orbit_eV": 0.0, "states_at_fermi_level_with_spin_orbit_per_eV_per_atom": 0.3, "dimensions_of_bonding": 3, "is_polar": false, "nearest_neighbours_Å": {"Tc–O": 1.91, "Pa–O": 2.06}, "neighbours": {"Pa": "7 O at 2.06 to 2.40 Å [distorted PaO₇ pentagonal bipyramid]", "Tc": "6 O (2 at 1.91 and 4 at 1.95 Å) [TcO₆ octahedron, angles 83 to 97°]", "O1": "2 Tc at 1.95 Å (148° apart) and 1 Pa at 2.40 Å", "O2": "1 Tc at 1.95 Å and 2 Pa at 2.24 and 2.39 Å", "O3": "1 Tc at 1.91 Å and 1 Pa at 2.06 Å"}, "shortest_distances_of_other_pairs_Å": {"Pa–Tc": 3.49, "Tc–Tc": 3.74, "Pa–Pa": 3.79}, "lowest_mixture_of_other_formulas": [{"formula": "Pa2O5", "space_group": "R-3m", "share_of_atoms": 0.5, "formation_energy_eV_per_atom": -3.848, "structure_is_from": "our own calculations"}, {"formula": "Tc18O49", "space_group": "P2/m", "share_of_atoms": 0.368, "formation_energy_eV_per_atom": -1.515, "structure_is_by_analogy": true}, {"formula": "TcO2", "space_group": "P2_1/c", "share_of_atoms": 0.132, "formation_energy_eV_per_atom": -1.667, "structure_is_from": "the Materials Project"}], "energy_above_that_mixture_meV_per_atom": 46}, "notes_on_the_results": {"notes": ["DFT reaches this structure both by itself and after a learned potential has taken the relaxation's first steps. No distortion of lower symmetry was looked for, except any that an order of spins or orbitals brings, so the crystal may be unstable against one.", "Through its 7 O, Pa shares edges with 2 Pa and 2 Tc, and corners with 4 Tc. Through its 6 O, Tc shares edges with 2 Pa, and corners with 4 Pa and 2 Tc (Tc–O–Tc 148°).", "Technetium and protactinium have no stable isotopes, so this crystal is radioactive.", "It has no gap, as the valence and conduction bands overlap, by at least 0.33 eV.", "With spin–orbit coupling it has no gap, as the valence and conduction bands, of both spins together, overlap by at least 0.32 eV. Without it there is none, as they overlap by at least 0.33 eV. The two overlaps come from different k-points, so a change in them needn't all be the coupling's."]}, "run_times": {"relaxation_and_ground_state": ["The learned potential PET-MAD, first guess at the structure, which DFT may not use (14 atoms): 12 s on 4 vCPUs (AMD EPYC).", "r²SCAN single point, 3 runs (14 atoms): from 16 s (63 k-points, spin-polarised) to 21 s (144 k-points, light settings) on 4 vCPUs (Intel Xeon), summing to 54 s.", "r²SCAN single point, 18 runs (spin-polarised): from 8 s (14 atoms, 144 k-points, light settings) to 6.2 min (56 atoms, 192 k-points) on 16 vCPUs (Intel Xeon), summing to 19 min.", "r²SCAN relaxation, 6 runs (spin-polarised): from 14 s (14 atoms, 75 k-points, 5 steps) to 2.6 min (28 atoms, 120 k-points, 16 steps) on 16 vCPUs (Intel Xeon), summing to 9.2 min.", "r²SCAN single point with band energies, 5 runs (14 atoms, 768 k-points, spin-polarised): from 23 s (bands at 26 k-points) to 1.8 min (bands at 320 k-points) on 16 vCPUs, summing to 5.1 min.", "r²SCAN single point with density of states (14 atoms, 128 k-points, 1,024-point k-mesh for the density of states, spin-polarised): 28 s on 16 vCPUs (Intel Xeon).", "r²SCAN+SOC single point with density of states (14 atoms, 128 k-points, 1,024-point k-mesh for the density of states): 89 s on 16 vCPUs (Intel Xeon).", "r²SCAN+SOC single point with band energies (14 atoms, 128 k-points, bands at 19 k-points): 32 s on 16 vCPUs (Intel Xeon).", "Together these used 9.7 vCPU-hours."]}}